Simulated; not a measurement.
{"formula": "YPS", "space_group": "Pnma", "property": "point defect", "of": {"defect": "Y vacancy", "site": ["Y", "4c", 0.0124, 0.25, 0.147]}, "method": {"name": "HSE06 supercell at one k-point, with the atoms held where r²SCAN left them after a search in PBEsol, and corrected for its size", "program": "VASP 6.6.1, with our DFT code for the band gap and the permittivities, and pydefect 0.10.1 for the correction"}, "caution": "Some of these results are doubtful; see the notes after them.", "structure": {"cell": {"a": 5.378, "b": 5.335, "c": 16.744}, "sites": [["Y", "4c", 0.0124, 0.25, 0.147], ["Y", "4c", 0.4855, 0.25, 0.8619], ["P", "8d", 0.2043, 0.5386, 0.9972], ["S", "4c", 0.0089, 0.25, 0.3162], ["S", "4c", 0.4867, 0.25, 0.6888]], "relaxed_in": "r²SCAN", "starting_structure": "a calculated one from the Materials Project"}, "values": {"host_band_gap_eV": 0.9, "stable_charges": null, "transition_levels": [{"charges": "0/-1", "above_valence_band_eV": null, "below_conduction_band_eV": null}, {"charges": "-1/-3", "above_valence_band_eV": null, "below_conduction_band_eV": null}]}, "ground_state": {"method": "r²SCAN", "program": "our DFT code", "energy_above_hull_meV_per_atom": 0, "magnetic_order": "none"}, "notes_on_the_results": {"notes": ["Charges from +3 to −3 were calculated, in a supercell of 96 atoms whose images lie 10.8 Å apart. There, at one mean-value k-point, away from Γ, VASP relaxed 16 defect structures with PBEsol, and then, with r²SCAN, the best at each charge that the defect held. A relaxation stops, often at its first step in the second functional, once it is predicted to gain under 4 meV more in the first or 8 meV in the second, and that gain is counted. One that runs out of steps may have up to 50 meV left. The size correction (after Kumagai and Oba) uses a static permittivity of 15.5 to 19.5 by axis, from our DFT code's perturbation theory with r²SCAN. That functional gives this crystal a direct gap of only 0.55 eV, so the permittivity is a rough one, from a coarse k-mesh that avoids the points of high symmetry. Of two sites it is on the one that is lowest at a charge of +1, by 0.35 eV in PBEsol. Its other charges were started only there, and on another site its levels may differ.", "VASP then ran HSE06 on three of the defect's structures and on the perfect cell, with the atoms held. Those are the states that were stable in r²SCAN or might become so, and the hybrid hasn't tested any other charge. The valence-band top is the perfect cell's highest level, moved by r²SCAN's step from its k-point to the true top, and the gap of 0.9 eV is HSE06's by our DFT code.", "A carrier is widely spread in the hybrid. In so small a cell its exchange with itself and the size correction then make its level too deep, so that isn't settled. In our tests such acceptors came out 0.15 to 0.35 eV deeper than measured.", "As the Fermi level rises through the gap, the defect's charge seems to go from 0 to −1, then −3. (0/−1) isn't settled, and came out 0.20 eV above the valence-band top and 0.70 eV below the conduction-band bottom. (−1/−3) isn't settled: at a charge of −2, its hole might trap itself in so polar a crystal, and no distortion that would trap it was calculated. Whatever that state's energy, the charges −1 and −3 cross 0.73 eV above the valence-band top and 0.17 eV below the conduction-band bottom. The charge of −1 may not be stable at all, since the state at a charge of −2 may lie lower. No positive state was found to be stable in the gap.", "Counting from the valence-band top, the study from r²SCAN's energies, in the same gap, has (0/−1) not settled; (−1/−3) unsettled at 0.79 eV.", "At a charge of 0, with one unpaired electron, its 5 nearest S (at first 2.74 to 2.83 Å away) move about 0.05 Å outwards, and its 4 nearest P (at first 2.91 to 3.12 Å away) move by up to 0.2 Å outwards and 0.7 Å inwards. At a charge of −1, its 5 nearest S (at first 2.74 to 2.83 Å away) move about 0.05 Å outwards, and its 4 nearest P (at first 2.91 to 3.12 Å away) move by up to 0.1 Å outwards and 0.6 Å inwards. At a charge of −3, its 5 nearest S (at first 2.74 to 2.83 Å away) move about 0.05 Å outwards, and its 4 nearest P (at first 2.91 to 3.12 Å away) move by under 0.05 Å on average.", "At a charge of 0 a carrier has a wide orbital, which in so small a cell gains up to 0.07 eV too much by exchange with itself, so it may be bound that much less. At a charge of 0 the structure wasn't relaxed in the hybrid, and may spread the hole too far in so polar a crystal, so its level may be deeper.", "The study in r²SCAN has these doubts, which the hybrid hasn't tested. Two or more of the vacancy's holes can bond the anions around it in many ways, and the search began from few of those. In our tests on cations' vacancies a wider one lowered some states by over 1 eV, and changed the stable charges of 25 of 38, mostly by adding a positive one low in the gap. So at the charges that hold that many holes the energy may be too high, and a stable charge or a level may be missing or wrong.", "The remaining notes are on the crystal's structure and ground state.", "At its size, the gap in r²SCAN is typically 20 to 40% too narrow, by our tests, and can be under half the real one."], "on_the_method": {"known_error": "This sort of defect wasn't checked systematically, but donors' levels deeper than 0.1 eV were 0.3 eV from measured ones on average, and anion vacancies' 0.5 eV."}}, "run_times": {"this_property": ["Our DFT code, r²SCAN single point (24 atoms, 18 k-points): 8 s on 4 vCPUs (AMD EPYC 9R45).", "Our DFT code, HSE06 single point with band energies (24 atoms, 36 k-points, bands at 3 k-points): 4.9 min on 32 vCPUs (Intel Xeon).", "Our DFT code, r²SCAN single point with band energies (24 atoms, 36 k-points, bands at 4 k-points): 21 s on 4 vCPUs (Intel Xeon).", "Our DFT code, r²SCAN DFPT permittivity and Born charges with their ground state (24 atoms, 18 k-points): 3.3 min on 16 vCPUs (Intel Xeon).", "Our DFT code, r²SCAN DFPT Γ-point phonons with their ground state (24 atoms, 18 k-points): 28 min on 16 vCPUs (Intel Xeon).", "pydefect, finite-size charge corrections, 24 runs: 2 to 5 s each on 4 vCPUs, summing to 65 s.", "Its runs, timed or not, include those on the perfect crystal, and the semilocal search for the defect's structures."]}}